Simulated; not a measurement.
{"formula": "Ca2LaPd", "space_group": "Pnma", "property": "relaxed structure and formation energy", "method": {"name": "r²SCAN", "program": "dft", "known_error": "On alloys and other crystals with few anions or none in our tests, it missed measured formation enthalpies by 0.05 eV per atom and volumes by 1.5% on average. Its competing phases and elements may have used any of our builds. Put on one zero, their energies agreed within 0.13 meV per atom in nine of ten, but about one magnetic run in fifty ended in another state."}, "notes": ["A learned potential took the relaxation's first steps, and DFT finished it. No distortion of lower symmetry was looked for, except any that an order of spins or orbitals brings, so the crystal may be unstable against one.", "The hull is built from a list of measured and predicted phases of these elements, in the same method. Most of those were relaxed by a learned potential and then loosely by DFT, which in a few left the potential's cell as it was.", "In our tests the cohesive energies of 22 transition metals missed by 0.4 eV per atom on average, and a compound carries its elements' errors in proportion.", "The states at the Fermi level are averaged over about 0.1 eV.", "The formation energy is relative to fcc Ca, double hcp La and fcc Pd (ferromagnetic in r²SCAN, unlike the real metal; the moments lower that metal by about 10 meV per Pd atom)."], "caution": "Some of these results are doubtful; see the notes after them.", "values": {"formation_energy_eV_per_atom": -0.397, "energy_above_hull_meV_per_atom": 36, "cohesive_energy_eV_per_atom": 3.45, "band_gap_eV": 0.0, "states_at_fermi_level_per_eV_per_atom": 0.96, "unenhanced_sommerfeld_coefficient_mJ_per_K2_per_mol_of_atoms": 2.27, "density_g_per_cm3": 4.2, "volume_Å3_per_atom": 32.21, "magnetic_order": "ferromagnetic", "kind_of_order_is_decided_in_this_method": false, "net_moment_μB_per_formula_unit": 0.61, "dimensions_of_bonding": 3, "is_polar": false, "nearest_neighbours_Å": {"La–Pd": 2.84, "Ca–Pd": 3.03}, "neighbours": {"Ca": "3 Pd (1 at 3.03, 1 at 3.09 and 1 at 3.55 Å, the nearest two 100° apart), 4 Ca (1 at 3.71, 1 at 3.72 and 2 at 3.78 Å) and 5 La at 3.81 to 4.06 Å [2 more Ca at 3.96 Å]", "La": "2 Pd at 2.84 and 2.94 Å (141° apart) and 10 Ca at 3.81 to 4.06 Å", "Pd": "2 La at 2.84 and 2.94 Å and 6 Ca (2 at 3.03, 2 at 3.09 and 2 at 3.55 Å)"}, "lowest_mixture_of_other_formulas": [{"formula": "Ca3Pd", "space_group": "Pnma", "share_of_atoms": 0.429, "formation_energy_eV_per_atom": -0.424, "structure_is_from": "the Materials Project"}, {"formula": "La7Pd3", "space_group": "P6_3mc", "share_of_atoms": 0.357, "formation_energy_eV_per_atom": -0.534, "structure_is_from": "the Materials Project"}, {"formula": "Ca5Pd", "space_group": "Pnma", "share_of_atoms": 0.214, "formation_energy_eV_per_atom": -0.283, "structure_is_by_analogy": true}], "energy_above_that_mixture_meV_per_atom": 36}, "structure": {"cell": {"a": 7.609, "b": 10.207, "c": 6.635}, "sites": [["Ca", "8d", 0.1734, 0.0679, 0.1659], ["La", "4c", 0.0422, 0.25, 0.6434], ["Pd", "4c", 0.3777, 0.25, 0.4553]], "relaxed_in": "r²SCAN", "before_relaxation": {"source": "a calculated one from the Alexandria database", "space_group": "Pnma", "cell": {"a": 7.646, "b": 10.115, "c": 6.611}, "sites": [["Ca", "8d", 0.177, 0.066, 0.163], ["La", "4c", 0.0419, 0.25, 0.6436], ["Pd", "4c", 0.3801, 0.25, 0.4532]]}}, "notes_on_the_results": {"notes": ["Another structure of this formula, one built by analogy with a form of LaMg₂Pd, in space group Cmcm, lies 4 meV per atom below the crystal, which counts as a tie, and has nearly the same volume.", "The magnetic order is undecided, since a rougher run with opposed spins, which are slight within the atomic spheres, ended near or below parallel spins and wasn't followed up. DFT often gives a metal weak moments that the real one lacks, so this one's may not be real."]}, "run_times": {"relaxation_and_ground_state": ["The learned potential PET-MAD, first guess at the structure, which DFT may not use (16 atoms): 6 s on 4 vCPUs (AMD EPYC).", "r²SCAN single point, 2 runs (16 atoms): 17 s (90 k-points, light settings) and 75 s (24 k-points, spin-polarised) on 4 vCPUs (Intel Xeon).", "r²SCAN single point, 9 runs (16 atoms): from 18 s (180 k-points) to 2.8 min (90 k-points, spin-polarised, light settings) on 16 vCPUs, summing to 11 min.", "r²SCAN relaxation (16 atoms, 72 k-points, spin-polarised, 5 steps): 2.9 min on 16 vCPUs (Intel Xeon).", "r²SCAN single point with band energies (16 atoms, 180 k-points, bands at 114 k-points, spin-polarised): 3.0 min on 16 vCPUs (Intel Xeon).", "Together these used 4.7 vCPU-hours."]}}